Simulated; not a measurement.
{"series": "Guests on Pb's site in PbS (Fm-3m)", "what_changes": "the guest", "about": "These values are gathered from the members' own records, and the series may have further members that aren't given here. A pair of members is compared in the methods that have both. The methods disagree on it if two put it in opposite orders, each by more than any stated margin, and it's otherwise too close to tell if one is within that margin. Signs are counted likewise. A percentage is null where the mean size is within the margin. Agreement between methods doesn't show that they're right.", "quantities": [{"quantity": "the donor level, at which it stops being positive, in eV below the conduction-band bottom", "methods_and_checks": ["Each member is one guest atom in a supercell at one k-point, corrected for the cell's size, and usually by a larger cell in r²SCAN, which in narrow gaps has four. With VASP its structures were searched for in PBEsol and relaxed in r²SCAN, with rVV10 where that is named. The hybrids HSE06 and DD-RSH-CAM, in our DFT code, start mainly from those and from each other's, and r²SCAN's levels are set against HSE06's band edges, so the three aren't independent. Spin–orbit coupling is left out. Where an element has several sites, members may be on different ones. A value that isn't settled is left out, and the members' own records have further doubts. On 104 measured levels r²SCAN was 14% of the gap off on average, which passed our mark. It missed on 3d metals on a site and in Ge. On 105 measured levels HSE06 was 13% of the gap off on average, which passed our mark. It missed on 3d metals on a site, on interstitials and in Ge. On 98 measured levels DD-RSH-CAM was 16% of the gap off on average, which passed our mark. It missed on 3d metals on a site, on interstitials, in Ge, on single acceptors, on interstitial hydrogen and on 3d metals. The tests of the method as it's run here weren't blind: the calculation, and our rules for which values count, were refined after results on those cases had been seen, though nothing was fitted to them. In earlier blind tests against measurement, all three passed our mark on hydrogen and missed it on single donors, and r²SCAN passed it on 3d metals and missed it on single acceptors. A level in the gap is never negative, so the tally of signs says nothing here."], "members": [{"member": "Li", "note": "None was found in each method."}, {"member": "Be", "note": "None was found in each method."}, {"member": "B", "note": "A hydrogen-like model gives it in each method.", "r²SCAN+rVV10": 0.0, "HSE06": 0.0, "DD-RSH-CAM": 0.0}, {"member": "Na", "note": "None was found in each method."}, {"member": "Mg", "note": "None was found in each method."}, {"member": "Al", "note": "A hydrogen-like model gives it in each method.", "r²SCAN+rVV10": 0.0, "HSE06": 0.0, "DD-RSH-CAM": 0.0}, {"member": "Si", "note": "A hydrogen-like model gives it in each method.", "r²SCAN+rVV10": 0.0, "HSE06": 0.0, "DD-RSH-CAM": 0.0}, {"member": "P", "note": "A hydrogen-like model gives it in each method.", "r²SCAN+rVV10": 0.0, "HSE06": 0.0, "DD-RSH-CAM": 0.0}, {"member": "K", "note": "None was found in each method."}, {"member": "Ca", "note": "None was found in each method."}, {"member": "Sc", "note": "A hydrogen-like model gives it in each method.", "r²SCAN+rVV10": 0.0, "HSE06": 0.0, "DD-RSH-CAM": 0.0}, {"member": "V", "note": "None was found in DD-RSH-CAM.", "r²SCAN+rVV10": 0.42, "HSE06": 0.6}, {"member": "Cr", "note": "None is counted, though there may be one, in DD-RSH-CAM.", "r²SCAN+rVV10": 0.23, "HSE06": 0.53}, {"member": "Mn", "note": "None was found in each method."}, {"member": "Fe", "note": "None was found in HSE06 and DD-RSH-CAM.", "r²SCAN+rVV10": 0.5}, {"member": "Co", "note": "None was found in each method."}, {"member": "Ni", "note": "None was found in each method."}, {"member": "Cu", "note": "None was found in each method."}, {"member": "Ga", "note": "It is (+1/−1) in r²SCAN+rVV10 and HSE06. A hydrogen-like model gives it in DD-RSH-CAM.", "r²SCAN+rVV10": 0.14, "HSE06": 0.09, "DD-RSH-CAM": 0.0}, {"member": "Ge", "note": "None was found in each method."}, {"member": "As", "note": "A hydrogen-like model gives it in each method.", "r²SCAN+rVV10": 0.0, "HSE06": 0.0, "DD-RSH-CAM": 0.0}, {"member": "Sr", "note": "None was found in each method."}, {"member": "Y", "note": "A hydrogen-like model gives it in each method.", "r²SCAN+rVV10": 0.0, "HSE06": 0.0, "DD-RSH-CAM": 0.0}, {"member": "Zr", "note": "A hydrogen-like model gives it in each method.", "r²SCAN+rVV10": 0.0, "HSE06": 0.0, "DD-RSH-CAM": 0.0}, {"member": "Nb", "note": "A hydrogen-like model gives it in r²SCAN+rVV10. It isn't settled in HSE06 and DD-RSH-CAM.", "r²SCAN+rVV10": 0.0}, {"member": "Ru", "r²SCAN+rVV10": 0.23, "HSE06": 0.32, "DD-RSH-CAM": 0.24}, {"member": "Rh", "r²SCAN+rVV10": 0.2, "HSE06": 0.32, "DD-RSH-CAM": 0.37}, {"member": "Pd", "note": "None was found in r²SCAN+rVV10. None is counted, though there may be one, in HSE06 and DD-RSH-CAM."}, {"member": "Ag", "note": "None was found in each method."}, {"member": "Cd", "note": "None was found in each method."}, {"member": "In", "note": "It is (+1/−1) in r²SCAN+rVV10 and HSE06. A hydrogen-like model gives it in DD-RSH-CAM.", "r²SCAN+rVV10": 0.07, "HSE06": 0.09, "DD-RSH-CAM": 0.0}, {"member": "Sn", "note": "It is (+2/0) in each method.", "r²SCAN+rVV10": 0.71, "HSE06": 0.71, "DD-RSH-CAM": 0.58}, {"member": "Sb", "note": "A hydrogen-like model gives it in each method.", "r²SCAN+rVV10": 0.0, "HSE06": 0.0, "DD-RSH-CAM": 0.0}, {"member": "Ba", "note": "None was found in each method."}, {"member": "La", "note": "A hydrogen-like model gives it in each method.", "r²SCAN+rVV10": 0.0, "HSE06": 0.0, "DD-RSH-CAM": 0.0}, {"member": "Gd", "note": "A hydrogen-like model gives it in each method. Its 4f electrons are held in the core.", "r²SCAN+rVV10": 0.0, "HSE06": 0.0, "DD-RSH-CAM": 0.0}, {"member": "Er", "note": "A hydrogen-like model gives it in each method. Its 4f electrons are held in the core.", "r²SCAN+rVV10": 0.0, "HSE06": 0.0, "DD-RSH-CAM": 0.0}, {"member": "Hf", "note": "A hydrogen-like model gives it in each method.", "r²SCAN+rVV10": 0.0, "HSE06": 0.0, "DD-RSH-CAM": 0.0}, {"member": "Ta", "note": "A hydrogen-like model gives it in each method.", "r²SCAN+rVV10": 0.0, "HSE06": 0.0, "DD-RSH-CAM": 0.0}, {"member": "W", "note": "None is counted, though there may be one, in r²SCAN+rVV10. It isn't settled in HSE06 and DD-RSH-CAM."}, {"member": "Re", "note": "None is counted, though there may be one, in r²SCAN+rVV10. It isn't settled in HSE06 and DD-RSH-CAM."}, {"member": "Ir", "note": "It is (+1/−3) in r²SCAN+rVV10. A hydrogen-like model gives it in HSE06 and DD-RSH-CAM.", "r²SCAN+rVV10": 0.0, "HSE06": 0.0, "DD-RSH-CAM": 0.0}, {"member": "Pt", "note": "It is (+2/0) in r²SCAN+rVV10 and HSE06. None was found in DD-RSH-CAM.", "r²SCAN+rVV10": 0.67, "HSE06": 0.75}, {"member": "Au", "note": "None was found in each method."}, {"member": "Bi", "note": "A hydrogen-like model gives it in each method.", "r²SCAN+rVV10": 0.0, "HSE06": 0.0, "DD-RSH-CAM": 0.0}], "agreement": {"margin": 0.05, "all methods": {"on_each_member's_sign": {"agree": 6, "disagree": 0, "too_close_to_tell": 18}, "on_each_pair's_order": {"agree": 119, "disagree": 0, "too_close_to_tell": 157}}, "HSE06 against r²SCAN+rVV10": {"on_each_member's_sign": {"agree": 8, "disagree": 0, "too_close_to_tell": 16}, "on_each_pair's_order": {"agree": 151, "disagree": 0, "too_close_to_tell": 125}, "mean_difference": 0.0308, "mean_absolute_difference_as_percent_of_the_mean_size": 31.5, "mean_absolute_difference_in_changes_between_members_as_percent_of_their_mean_size": 33.9}, "DD-RSH-CAM against r²SCAN+rVV10": {"on_each_member's_sign": {"agree": 3, "disagree": 0, "too_close_to_tell": 18}, "on_each_pair's_order": {"agree": 56, "disagree": 0, "too_close_to_tell": 154}, "mean_difference": -0.00762, "mean_absolute_difference_as_percent_of_the_mean_size": 38.5, "mean_absolute_difference_in_changes_between_members_as_percent_of_their_mean_size": 40.4}}}, {"quantity": "the acceptor level, at which it turns negative, in eV above the valence-band top", "methods_and_checks": ["Each member is one guest atom in a supercell at one k-point, corrected for the cell's size, and usually by a larger cell in r²SCAN, which in narrow gaps has four. With VASP its structures were searched for in PBEsol and relaxed in r²SCAN, with rVV10 where that is named. The hybrids HSE06 and DD-RSH-CAM, in our DFT code, start mainly from those and from each other's, and r²SCAN's levels are set against HSE06's band edges, so the three aren't independent. Spin–orbit coupling is left out. Where an element has several sites, members may be on different ones. A value that isn't settled is left out, and the members' own records have further doubts. On 104 measured levels r²SCAN was 14% of the gap off on average, which passed our mark. It missed on 3d metals on a site and in Ge. On 105 measured levels HSE06 was 13% of the gap off on average, which passed our mark. It missed on 3d metals on a site, on interstitials and in Ge. On 98 measured levels DD-RSH-CAM was 16% of the gap off on average, which passed our mark. It missed on 3d metals on a site, on interstitials, in Ge, on single acceptors, on interstitial hydrogen and on 3d metals. The tests of the method as it's run here weren't blind: the calculation, and our rules for which values count, were refined after results on those cases had been seen, though nothing was fitted to them. In earlier blind tests against measurement, all three passed our mark on hydrogen and missed it on single donors, and r²SCAN passed it on 3d metals and missed it on single acceptors. A level in the gap is never negative, so the tally of signs says nothing here."], "members": [{"member": "Li", "note": "A hydrogen-like model gives it in each method.", "r²SCAN+rVV10": 0.0, "HSE06": 0.0, "DD-RSH-CAM": 0.0}, {"member": "Be", "note": "None was found in each method."}, {"member": "B", "note": "None was found in each method."}, {"member": "Na", "note": "A hydrogen-like model gives it in each method.", "r²SCAN+rVV10": 0.0, "HSE06": 0.0, "DD-RSH-CAM": 0.0}, {"member": "Mg", "note": "None was found in each method."}, {"member": "Al", "note": "None was found in each method."}, {"member": "Si", "note": "None was found in each method."}, {"member": "P", "note": "None was found in each method."}, {"member": "K", "note": "A hydrogen-like model gives it in each method.", "r²SCAN+rVV10": 0.0, "HSE06": 0.0, "DD-RSH-CAM": 0.0}, {"member": "Ca", "note": "None was found in each method."}, {"member": "Sc", "note": "None is counted, though there may be one, in each method."}, {"member": "V", "note": "None was found in each method."}, {"member": "Cr", "note": "None is counted, though there may be one, in each method."}, {"member": "Mn", "note": "None was found in each method."}, {"member": "Fe", "note": "None was found in each method."}, {"member": "Co", "note": "None was found in HSE06 and DD-RSH-CAM.", "r²SCAN+rVV10": 0.74}, {"member": "Ni", "note": "None was found in DD-RSH-CAM.", "r²SCAN+rVV10": 0.53, "HSE06": 0.59}, {"member": "Cu", "note": "A hydrogen-like model gives it in each method.", "r²SCAN+rVV10": 0.0, "HSE06": 0.0, "DD-RSH-CAM": 0.0}, {"member": "Ga", "note": "It is (+1/−1) in r²SCAN+rVV10 and HSE06. None was found in DD-RSH-CAM.", "r²SCAN+rVV10": 0.67, "HSE06": 0.71}, {"member": "Ge", "note": "None was found in each method."}, {"member": "As", "note": "None was found in each method."}, {"member": "Sr", "note": "None was found in each method."}, {"member": "Y", "note": "None is counted, though there may be one, in each method."}, {"member": "Zr", "note": "None is counted, though there may be one, in each method."}, {"member": "Nb", "note": "None is counted, though there may be one, in r²SCAN+rVV10. It isn't settled in HSE06 and DD-RSH-CAM."}, {"member": "Mo", "note": "None is counted, though there may be one, in each method."}, {"member": "Ru", "note": "None was found in each method."}, {"member": "Rh", "note": "It is (0/−2) in r²SCAN+rVV10 and HSE06.", "r²SCAN+rVV10": 0.71, "HSE06": 0.74, "DD-RSH-CAM": 0.53}, {"member": "Pd", "note": "It is (0/−2) in each method.", "r²SCAN+rVV10": 0.3, "HSE06": 0.27, "DD-RSH-CAM": 0.18}, {"member": "Ag", "note": "A hydrogen-like model gives it in each method.", "r²SCAN+rVV10": 0.0, "HSE06": 0.0, "DD-RSH-CAM": 0.0}, {"member": "Cd", "note": "None was found in each method."}, {"member": "In", "note": "It is (+1/−1) in r²SCAN+rVV10 and HSE06. None was found in DD-RSH-CAM.", "r²SCAN+rVV10": 0.73, "HSE06": 0.71}, {"member": "Sn", "note": "None was found in each method."}, {"member": "Sb", "note": "None is counted, though there may be one, in each method."}, {"member": "Ba", "note": "None was found in each method."}, {"member": "La", "note": "None is counted, though there may be one, in each method."}, {"member": "Ce", "note": "None is counted, though there may be one, in each method."}, {"member": "Gd", "note": "None is counted, though there may be one, in each method. Its 4f electrons are held in the core."}, {"member": "Er", "note": "None is counted, though there may be one, in each method. Its 4f electrons are held in the core."}, {"member": "Hf", "note": "None is counted, though there may be one, in each method."}, {"member": "Ta", "note": "None is counted, though there may be one, in each method."}, {"member": "W", "note": "None is counted, though there may be one, in each method."}, {"member": "Re", "note": "None is counted, though there may be one, in r²SCAN+rVV10. It isn't settled in HSE06 and DD-RSH-CAM."}, {"member": "Ir", "note": "It is (+1/−3) in r²SCAN+rVV10. None was found in HSE06 and DD-RSH-CAM.", "r²SCAN+rVV10": 0.8}, {"member": "Pt", "note": "It is (0/−2) in each method.", "r²SCAN+rVV10": 0.35, "HSE06": 0.39, "DD-RSH-CAM": 0.26}, {"member": "Au", "note": "A hydrogen-like model gives it in each method.", "r²SCAN+rVV10": 0.0, "HSE06": 0.0, "DD-RSH-CAM": 0.0}, {"member": "Bi", "note": "None is counted, though there may be one, in each method."}], "agreement": {"margin": 0.05, "all methods": {"on_each_member's_sign": {"agree": 6, "disagree": 0, "too_close_to_tell": 6}, "on_each_pair's_order": {"agree": 47, "disagree": 0, "too_close_to_tell": 19}}, "HSE06 against r²SCAN+rVV10": {"on_each_member's_sign": {"agree": 6, "disagree": 0, "too_close_to_tell": 6}, "on_each_pair's_order": {"agree": 47, "disagree": 0, "too_close_to_tell": 19}, "mean_difference": 0.01, "mean_absolute_difference_as_percent_of_the_mean_size": 6.7, "mean_absolute_difference_in_changes_between_members_as_percent_of_their_mean_size": 8.5}, "DD-RSH-CAM against r²SCAN+rVV10": {"on_each_member's_sign": {"agree": 3, "disagree": 0, "too_close_to_tell": 6}, "on_each_pair's_order": {"agree": 20, "disagree": 0, "too_close_to_tell": 16}, "mean_difference": -0.0433, "mean_absolute_difference_as_percent_of_the_mean_size": 28.7, "mean_absolute_difference_in_changes_between_members_as_percent_of_their_mean_size": 28.1}}}, {"quantity": "formation energy from the elements at 0 K, with the Fermi level in mid-gap, in eV", "methods_and_checks": ["The guest comes from its element at 0 K, and any atom that it replaces returns to its own, so no compound limits their chemical potentials. The Fermi level is in the middle of HSE06's gap, and each method has its own lowest charge there. The elements have r²SCAN's structures and magnetic orders in each method, but for weak moments and moves worth under 0.05 eV, and any change that r²SCAN found in a larger supercell is added in each. Unless it's noted otherwise, the r²SCAN and rev-vdW-DF2 values are VASP's, shifted by our DFT code's difference from it on single points in r²SCAN. The HSE06 value comes from the same code and supercells as its levels, with no dispersion forces. The rev-vdW-DF2 value comes from single points in VASP on r²SCAN's structures and spins, at each charge within 0.5 eV of the lowest in r²SCAN. HSE06's and rev-vdW-DF2's formation energies haven't been checked against measurements."], "members": [{"member": "Li", "r²SCAN+rVV10": -1.02, "HSE06": -1.15, "rev-vdW-DF2": -1.07}, {"member": "Be", "r²SCAN+rVV10": 0.14, "HSE06": -0.18, "rev-vdW-DF2": 0.14}, {"member": "B", "r²SCAN+rVV10": 1.49, "HSE06": 1.05, "rev-vdW-DF2": 1.55}, {"member": "Na", "r²SCAN+rVV10": -1.28, "HSE06": -1.29, "rev-vdW-DF2": -1.19}, {"member": "Mg", "r²SCAN+rVV10": -1.53, "HSE06": -1.6, "rev-vdW-DF2": -1.5}, {"member": "Al", "r²SCAN+rVV10": -0.61, "HSE06": -0.93, "rev-vdW-DF2": -0.53}, {"member": "Si", "r²SCAN+rVV10": 0.89, "HSE06": 0.49, "rev-vdW-DF2": 1.01}, {"member": "P", "r²SCAN+rVV10": 1.9, "HSE06": 1.58, "rev-vdW-DF2": 1.8}, {"member": "K", "r²SCAN+rVV10": -1.43, "HSE06": -1.3, "rev-vdW-DF2": -1.37}, {"member": "Ca", "r²SCAN+rVV10": -3.5, "HSE06": -3.46, "rev-vdW-DF2": -3.31}, {"member": "Sc", "note": "HSE06's value rests on elemental Sc, and a hybrid is poorly suited to a metal with partly filled d bands.", "r²SCAN+rVV10": -3.5, "HSE06": -3.73, "rev-vdW-DF2": -3.22}, {"member": "V", "note": "The charge in mid-gap is 0 in r²SCAN+rVV10, 0 in HSE06, +1 in rev-vdW-DF2. HSE06's value rests on elemental V, and a hybrid is poorly suited to a metal with partly filled d bands.", "r²SCAN+rVV10": -0.33, "HSE06": -1.42, "rev-vdW-DF2": 0.3}, {"member": "Cr", "note": "The charge in mid-gap is +1 in r²SCAN+rVV10, 0 in HSE06, +1 in rev-vdW-DF2. HSE06's value rests on elemental Cr, and a hybrid is poorly suited to a magnetic metal.", "r²SCAN+rVV10": 0.19, "HSE06": -0.33, "rev-vdW-DF2": 0.64}, {"member": "Mn", "note": "HSE06's value rests on elemental Mn, and a hybrid is poorly suited to a magnetic metal.", "r²SCAN+rVV10": -0.44, "HSE06": -1.37, "rev-vdW-DF2": 0.35}, {"member": "Fe", "note": "HSE06's value rests on elemental Fe, and a hybrid is poorly suited to a magnetic metal.", "r²SCAN+rVV10": 1.23, "HSE06": 0.08, "rev-vdW-DF2": 1.61}, {"member": "Co", "note": "HSE06's value rests on elemental Co, and a hybrid is poorly suited to a magnetic metal.", "r²SCAN+rVV10": 1.42, "HSE06": 0.13, "rev-vdW-DF2": 1.99}, {"member": "Ni", "note": "The charge in mid-gap is 0 in r²SCAN+rVV10, 0 in HSE06, −1 in rev-vdW-DF2. HSE06's value rests on elemental Ni, and a hybrid is poorly suited to a magnetic metal.", "r²SCAN+rVV10": 1.54, "HSE06": 0.51, "rev-vdW-DF2": 1.74}, {"member": "Cu", "r²SCAN+rVV10": 1.24, "HSE06": 0.74, "rev-vdW-DF2": 1.14}, {"member": "Ga", "r²SCAN+rVV10": 0.49, "HSE06": 0.16, "rev-vdW-DF2": 0.6}, {"member": "Ge", "r²SCAN+rVV10": 1.16, "HSE06": 0.92, "rev-vdW-DF2": 0.77}, {"member": "As", "r²SCAN+rVV10": 1.67, "HSE06": 1.4, "rev-vdW-DF2": 1.5}, {"member": "Sr", "r²SCAN+rVV10": -3.57, "HSE06": -3.51, "rev-vdW-DF2": -3.35}, {"member": "Y", "note": "HSE06's value rests on elemental Y, and a hybrid is poorly suited to a metal with partly filled d bands.", "r²SCAN+rVV10": -4.3, "HSE06": -4.44, "rev-vdW-DF2": -3.92}, {"member": "Zr", "note": "HSE06's value rests on elemental Zr, and a hybrid is poorly suited to a metal with partly filled d bands.", "r²SCAN+rVV10": -3.08, "HSE06": -3.27, "rev-vdW-DF2": -2.75}, {"member": "Nb", "r²SCAN+rVV10": -0.64, "rev-vdW-DF2": -0.49}, {"member": "Mo", "r²SCAN+rVV10": 1.0, "rev-vdW-DF2": 1.51}, {"member": "Ru", "note": "HSE06's value rests on elemental Ru, and a hybrid is poorly suited to a metal with partly filled d bands.", "r²SCAN+rVV10": 2.49, "HSE06": 1.77, "rev-vdW-DF2": 2.58}, {"member": "Rh", "note": "HSE06's value rests on elemental Rh, and a hybrid is poorly suited to a metal with partly filled d bands.", "r²SCAN+rVV10": 1.97, "HSE06": 1.27, "rev-vdW-DF2": 1.92}, {"member": "Pd", "note": "HSE06's value rests on elemental Pd, and a hybrid is poorly suited to a metal with partly filled d bands.", "r²SCAN+rVV10": 1.7, "HSE06": 1.1, "rev-vdW-DF2": 1.49}, {"member": "Ag", "r²SCAN+rVV10": 1.14, "HSE06": 0.8, "rev-vdW-DF2": 1.09}, {"member": "Cd", "r²SCAN+rVV10": 0.08, "HSE06": 0.01, "rev-vdW-DF2": 0.16}, {"member": "In", "r²SCAN+rVV10": 0.09, "HSE06": 0.07, "rev-vdW-DF2": 0.3}, {"member": "Sn", "r²SCAN+rVV10": 0.52, "HSE06": 0.44, "rev-vdW-DF2": 0.2}, {"member": "Sb", "r²SCAN+rVV10": 1.1, "HSE06": 0.9, "rev-vdW-DF2": 0.96}, {"member": "Ba", "r²SCAN+rVV10": -3.42, "HSE06": -3.33, "rev-vdW-DF2": -3.19}, {"member": "La", "note": "HSE06's value rests on elemental La, and a hybrid is poorly suited to a metal with partly filled d bands.", "r²SCAN+rVV10": -4.41, "HSE06": -4.52, "rev-vdW-DF2": -4.0}, {"member": "Ce", "r²SCAN+rVV10": -4.22, "rev-vdW-DF2": -3.5}, {"member": "Gd", "note": "The 4f electrons of Gd are held in the core, in the metal too, which may move all these values alike by some tenths of an eV. Its 4f electrons are held in the core.", "r²SCAN+rVV10": -4.22, "HSE06": -4.36, "rev-vdW-DF2": -3.79}, {"member": "Er", "note": "The 4f electrons of Er are held in the core, in the metal too, which may move all these values alike by some tenths of an eV. Its 4f electrons are held in the core.", "r²SCAN+rVV10": -4.14, "HSE06": -4.28, "rev-vdW-DF2": -3.74}, {"member": "Hf", "note": "HSE06's value rests on elemental Hf, and a hybrid is poorly suited to a metal with partly filled d bands.", "r²SCAN+rVV10": -2.98, "HSE06": -3.22, "rev-vdW-DF2": -2.66}, {"member": "Ta", "note": "HSE06's value rests on elemental Ta, and a hybrid is poorly suited to a metal with partly filled d bands.", "r²SCAN+rVV10": -0.77, "HSE06": -1.08, "rev-vdW-DF2": -0.62}, {"member": "W", "note": "The charge in mid-gap is +3 in r²SCAN+rVV10, +2 in HSE06, +4 in rev-vdW-DF2. HSE06's value rests on elemental W, and a hybrid is poorly suited to a metal with partly filled d bands.", "r²SCAN+rVV10": 1.92, "HSE06": 1.62, "rev-vdW-DF2": 1.82}, {"member": "Re", "r²SCAN+rVV10": 2.4, "rev-vdW-DF2": 2.62}, {"member": "Ir", "note": "HSE06's value rests on elemental Ir, and a hybrid is poorly suited to a metal with partly filled d bands.", "r²SCAN+rVV10": 2.4, "HSE06": 1.73, "rev-vdW-DF2": 2.33}, {"member": "Pt", "note": "HSE06's value rests on elemental Pt, and a hybrid is poorly suited to a metal with partly filled d bands.", "r²SCAN+rVV10": 2.05, "HSE06": 1.52, "rev-vdW-DF2": 1.93}, {"member": "Au", "r²SCAN+rVV10": 1.71, "HSE06": 1.38, "rev-vdW-DF2": 1.64}, {"member": "Bi", "r²SCAN+rVV10": 0.6, "HSE06": 0.56, "rev-vdW-DF2": 0.49}], "agreement": {"margin": 0.1, "all methods": {"on_each_member's_sign": {"agree": 40, "disagree": 4, "too_close_to_tell": 3}, "on_each_pair's_order": {"agree": 946, "disagree": 61, "too_close_to_tell": 74}}, "rev-vdW-DF2 against r²SCAN+rVV10": {"on_each_member's_sign": {"agree": 43, "disagree": 2, "too_close_to_tell": 2}, "on_each_pair's_order": {"agree": 992, "disagree": 22, "too_close_to_tell": 67}, "mean_difference": 0.146, "mean_absolute_difference_as_percent_of_the_mean_size": 13.0, "mean_absolute_difference_in_changes_between_members_as_percent_of_their_mean_size": 12.2}, "HSE06 against r²SCAN+rVV10": {"on_each_member's_sign": {"agree": 38, "disagree": 2, "too_close_to_tell": 3}, "on_each_pair's_order": {"agree": 820, "disagree": 27, "too_close_to_tell": 56}, "mean_difference": -0.352, "mean_absolute_difference_as_percent_of_the_mean_size": 20.9, "mean_absolute_difference_in_changes_between_members_as_percent_of_their_mean_size": 15.5}}}, {"quantity": "its charge with the Fermi level in mid-gap", "methods_and_checks": ["Each member is one guest atom in a supercell at one k-point, corrected for the cell's size, and usually by a larger cell in r²SCAN, which in narrow gaps has four. With VASP its structures were searched for in PBEsol and relaxed in r²SCAN, with rVV10 where that is named. The hybrids HSE06 and DD-RSH-CAM, in our DFT code, start mainly from those and from each other's, and r²SCAN's levels are set against HSE06's band edges, so the three aren't independent. Spin–orbit coupling is left out. Where an element has several sites, members may be on different ones. A value that isn't settled is left out, and the members' own records have further doubts. On 104 measured levels r²SCAN was 14% of the gap off on average, which passed our mark. It missed on 3d metals on a site and in Ge. On 105 measured levels HSE06 was 13% of the gap off on average, which passed our mark. It missed on 3d metals on a site, on interstitials and in Ge. On 98 measured levels DD-RSH-CAM was 16% of the gap off on average, which passed our mark. It missed on 3d metals on a site, on interstitials, in Ge, on single acceptors, on interstitial hydrogen and on 3d metals. The tests of the method as it's run here weren't blind: the calculation, and our rules for which values count, were refined after results on those cases had been seen, though nothing was fitted to them. In earlier blind tests against measurement, all three passed our mark on hydrogen and missed it on single donors, and r²SCAN passed it on 3d metals and missed it on single acceptors. In the tallies, a charge of 0 or two equal charges count as too close to tell."], "members": [{"member": "Li", "r²SCAN+rVV10": -1.0, "HSE06": -1.0, "DD-RSH-CAM": -1.0}, {"member": "Be", "r²SCAN+rVV10": 0.0, "HSE06": 0.0, "DD-RSH-CAM": 0.0}, {"member": "B", "r²SCAN+rVV10": 1.0, "HSE06": 1.0, "DD-RSH-CAM": 1.0}, {"member": "Na", "r²SCAN+rVV10": -1.0, "HSE06": -1.0, "DD-RSH-CAM": -1.0}, {"member": "Mg", "r²SCAN+rVV10": 0.0, "HSE06": 0.0, "DD-RSH-CAM": 0.0}, {"member": "Al", "r²SCAN+rVV10": 1.0, "HSE06": 1.0, "DD-RSH-CAM": 1.0}, {"member": "Si", "r²SCAN+rVV10": 2.0, "HSE06": 2.0, "DD-RSH-CAM": 2.0}, {"member": "P", "r²SCAN+rVV10": 1.0, "HSE06": 1.0, "DD-RSH-CAM": 1.0}, {"member": "K", "r²SCAN+rVV10": -1.0, "HSE06": -1.0, "DD-RSH-CAM": -1.0}, {"member": "Ca", "r²SCAN+rVV10": 0.0, "HSE06": 0.0, "DD-RSH-CAM": 0.0}, {"member": "Sc", "r²SCAN+rVV10": 1.0, "HSE06": 1.0, "DD-RSH-CAM": 1.0}, {"member": "V", "r²SCAN+rVV10": 0.0, "HSE06": 0.0, "DD-RSH-CAM": 0.0}, {"member": "Cr", "r²SCAN+rVV10": 1.0, "HSE06": 0.0, "DD-RSH-CAM": 0.0}, {"member": "Mn", "r²SCAN+rVV10": 0.0, "HSE06": 0.0, "DD-RSH-CAM": 0.0}, {"member": "Fe", "r²SCAN+rVV10": 0.0, "HSE06": 0.0, "DD-RSH-CAM": 0.0}, {"member": "Co", "r²SCAN+rVV10": 0.0, "HSE06": 0.0, "DD-RSH-CAM": 0.0}, {"member": "Ni", "r²SCAN+rVV10": 0.0, "HSE06": 0.0, "DD-RSH-CAM": 0.0}, {"member": "Cu", "r²SCAN+rVV10": -1.0, "HSE06": -1.0, "DD-RSH-CAM": -1.0}, {"member": "Ga", "r²SCAN+rVV10": 1.0, "HSE06": 1.0, "DD-RSH-CAM": 1.0}, {"member": "Ge", "r²SCAN+rVV10": 0.0, "HSE06": 0.0, "DD-RSH-CAM": 0.0}, {"member": "As", "r²SCAN+rVV10": 1.0, "HSE06": 1.0, "DD-RSH-CAM": 1.0}, {"member": "Sr", "r²SCAN+rVV10": 0.0, "HSE06": 0.0, "DD-RSH-CAM": 0.0}, {"member": "Y", "r²SCAN+rVV10": 1.0, "HSE06": 1.0, "DD-RSH-CAM": 1.0}, {"member": "Zr", "r²SCAN+rVV10": 2.0, "HSE06": 2.0, "DD-RSH-CAM": 2.0}, {"member": "Nb", "r²SCAN+rVV10": 3.0}, {"member": "Mo", "r²SCAN+rVV10": 1.0}, {"member": "Ru", "r²SCAN+rVV10": 1.0, "HSE06": 1.0, "DD-RSH-CAM": 1.0}, {"member": "Rh", "r²SCAN+rVV10": 1.0, "HSE06": 1.0, "DD-RSH-CAM": 0.0}, {"member": "Pd", "r²SCAN+rVV10": -2.0, "HSE06": -2.0, "DD-RSH-CAM": -2.0}, {"member": "Ag", "r²SCAN+rVV10": -1.0, "HSE06": -1.0, "DD-RSH-CAM": -1.0}, {"member": "Cd", "r²SCAN+rVV10": 0.0, "HSE06": 0.0, "DD-RSH-CAM": 0.0}, {"member": "In", "r²SCAN+rVV10": 1.0, "HSE06": 1.0, "DD-RSH-CAM": 1.0}, {"member": "Sn", "r²SCAN+rVV10": 0.0, "HSE06": 0.0, "DD-RSH-CAM": 0.0}, {"member": "Sb", "r²SCAN+rVV10": 1.0, "HSE06": 1.0, "DD-RSH-CAM": 1.0}, {"member": "Ba", "r²SCAN+rVV10": 0.0, "HSE06": 0.0, "DD-RSH-CAM": 0.0}, {"member": "La", "r²SCAN+rVV10": 1.0, "HSE06": 1.0, "DD-RSH-CAM": 1.0}, {"member": "Ce", "r²SCAN+rVV10": 1.0}, {"member": "Gd", "note": "Its 4f electrons are held in the core.", "r²SCAN+rVV10": 1.0, "HSE06": 1.0, "DD-RSH-CAM": 1.0}, {"member": "Er", "note": "Its 4f electrons are held in the core.", "r²SCAN+rVV10": 1.0, "HSE06": 1.0, "DD-RSH-CAM": 1.0}, {"member": "Hf", "r²SCAN+rVV10": 2.0, "HSE06": 2.0, "DD-RSH-CAM": 2.0}, {"member": "Ta", "r²SCAN+rVV10": 3.0, "HSE06": 3.0, "DD-RSH-CAM": 3.0}, {"member": "W", "r²SCAN+rVV10": 3.0, "HSE06": 2.0, "DD-RSH-CAM": 2.0}, {"member": "Re", "r²SCAN+rVV10": 2.0}, {"member": "Ir", "r²SCAN+rVV10": 1.0, "HSE06": 1.0, "DD-RSH-CAM": 1.0}, {"member": "Pt", "r²SCAN+rVV10": -2.0, "HSE06": -2.0, "DD-RSH-CAM": -2.0}, {"member": "Au", "r²SCAN+rVV10": -1.0, "HSE06": -1.0, "DD-RSH-CAM": -1.0}, {"member": "Bi", "r²SCAN+rVV10": 1.0, "HSE06": 1.0, "DD-RSH-CAM": 1.0}], "agreement": {"all methods": {"on_each_member's_sign": {"agree": 28, "disagree": 0, "too_close_to_tell": 15}, "on_each_pair's_order": {"agree": 640, "disagree": 0, "too_close_to_tell": 263}}, "HSE06 against r²SCAN+rVV10": {"on_each_member's_sign": {"agree": 29, "disagree": 0, "too_close_to_tell": 14}, "on_each_pair's_order": {"agree": 653, "disagree": 0, "too_close_to_tell": 250}, "mean_difference": -0.0465, "mean_absolute_difference_as_percent_of_the_mean_size": 5.1, "mean_absolute_difference_in_changes_between_members_as_percent_of_their_mean_size": 7.5}, "DD-RSH-CAM against r²SCAN+rVV10": {"on_each_member's_sign": {"agree": 28, "disagree": 0, "too_close_to_tell": 15}, "on_each_pair's_order": {"agree": 640, "disagree": 0, "too_close_to_tell": 263}, "mean_difference": -0.0698, "mean_absolute_difference_as_percent_of_the_mean_size": 7.7, "mean_absolute_difference_in_changes_between_members_as_percent_of_their_mean_size": 10.9}}}, {"quantity": "the distance from the guest to its nearest atom at that charge, in Å", "methods_and_checks": ["It is VASP's, in the first supercell, after a search in PBEsol, and wasn't checked against measurement. Each functional relaxes from the last one's structure, and stops once it's predicted to gain under 8 meV more (16 in r²SCAN, after its first step), so distances may be a few hundredths of an Å off its own minimum, or still the last one's."], "members": [{"member": "Li", "r²SCAN+rVV10": 2.56}, {"member": "Be", "r²SCAN+rVV10": 2.04}, {"member": "B", "r²SCAN+rVV10": 1.82}, {"member": "Na", "r²SCAN+rVV10": 2.95}, {"member": "Mg", "r²SCAN+rVV10": 2.64}, {"member": "Al", "r²SCAN+rVV10": 2.27}, {"member": "Si", "r²SCAN+rVV10": 2.13}, {"member": "P", "r²SCAN+rVV10": 2.15}, {"member": "K", "r²SCAN+rVV10": 3.05}, {"member": "Ca", "r²SCAN+rVV10": 2.88}, {"member": "Sc", "r²SCAN+rVV10": 2.64}, {"member": "V", "r²SCAN+rVV10": 2.61}, {"member": "Cr", "r²SCAN+rVV10": 2.49}, {"member": "Mn", "r²SCAN+rVV10": 2.54}, {"member": "Fe", "r²SCAN+rVV10": 2.4}, {"member": "Co", "r²SCAN+rVV10": 2.37}, {"member": "Ni", "r²SCAN+rVV10": 2.38}, {"member": "Cu", "r²SCAN+rVV10": 2.27}, {"member": "Ga", "r²SCAN+rVV10": 2.3}, {"member": "Ge", "r²SCAN+rVV10": 2.51}, {"member": "As", "r²SCAN+rVV10": 2.3}, {"member": "Sr", "r²SCAN+rVV10": 2.98}, {"member": "Y", "r²SCAN+rVV10": 2.76}, {"member": "Zr", "r²SCAN+rVV10": 2.61}, {"member": "Nb", "r²SCAN+rVV10": 2.49}, {"member": "Mo", "r²SCAN+rVV10": 2.55}, {"member": "Ru", "r²SCAN+rVV10": 2.47}, {"member": "Rh", "r²SCAN+rVV10": 2.47}, {"member": "Pd", "r²SCAN+rVV10": 2.42}, {"member": "Ag", "r²SCAN+rVV10": 2.6}, {"member": "Cd", "r²SCAN+rVV10": 2.77}, {"member": "In", "r²SCAN+rVV10": 2.64}, {"member": "Sn", "r²SCAN+rVV10": 2.89}, {"member": "Sb", "r²SCAN+rVV10": 2.54}, {"member": "Ba", "r²SCAN+rVV10": 3.06}, {"member": "La", "r²SCAN+rVV10": 2.88}, {"member": "Ce", "r²SCAN+rVV10": 2.86}, {"member": "Gd", "note": "Its 4f electrons are held in the core.", "r²SCAN+rVV10": 2.78}, {"member": "Er", "note": "Its 4f electrons are held in the core.", "r²SCAN+rVV10": 2.74}, {"member": "Hf", "r²SCAN+rVV10": 2.56}, {"member": "Ta", "r²SCAN+rVV10": 2.47}, {"member": "W", "r²SCAN+rVV10": 2.47}, {"member": "Re", "r²SCAN+rVV10": 2.47}, {"member": "Ir", "r²SCAN+rVV10": 2.45}, {"member": "Pt", "r²SCAN+rVV10": 2.3}, {"member": "Au", "r²SCAN+rVV10": 2.33}, {"member": "Bi", "r²SCAN+rVV10": 2.83}]}]}